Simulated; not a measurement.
{"formula": "NiPd4", "space_group": "R-3m", "property": "orbital make-up of the electronic states", "method": {"name": "r²SCAN, with Löwdin's projections of the states", "program": "our DFT code", "known_error": "In our tests on 61 crystals, our DFT code and VASP agreed within 0.05 eV on a centre and 1 point on a share nine times in ten, but another choice of orbitals often changes a share by 10 to 60% of itself, and typically moves a centre by 0.1 eV, or by 0.3 for an early metal's d and 0.7 for a metal's p."}, "notes": ["Our DFT code projects the states on free atoms' orbitals, made orthogonal by Löwdin's method, and our own script averages over energy, so counts and shares are approximate.", "A shell's centre is the mean energy of the middle 80% of its filled states, over all its element's atoms, and its marks are the means around their 10% and 90% points. Its count includes its share of the bonds, so a formally empty shell has one too.", "Energies are from the Fermi level, and states are counted down to −12 eV. A shell may have gaps between its marks, so its centre is a mean and needn't be a level. Weight in a distant band can pull a mark far out, and the centre too.", "Densities of states are of both spins, and are converged to about 5%, except beside narrow peaks and in dips. Those at the Fermi level are averaged over about 0.1 eV, so beside a steep edge they take in its tail.", "The rest of the states lies in shells that aren't named, such as most elements' outer s, or in no orbital, as between the atoms. Most metals' empty p shells aren't projected on, so their neighbours' counts and shares take in part of that weight.", "The remaining notes are on the crystal's structure and ground state.", "r²SCAN can give a metal moments that are too large, or that the real one lacks, and can choose the wrong order."], "caution": "The crystal's structure or ground state is in some doubt; see the notes after the results.", "values": {"filled_shells": {"Ni 3d": {"electrons_per_atom": 8.6, "centre_eV": -2.3, "lower_mark_eV": -4.3, "upper_mark_eV": -0.8}, "Pd 4d": {"electrons_per_atom": 9.3, "centre_eV": -2.69, "lower_mark_eV": -4.8, "upper_mark_eV": -0.6}}, "states_at_the_fermi_level_per_eV_per_atom": 0.79, "mean_states_per_eV_per_atom_in_ranges_from_the_fermi_level": {"−1.5 to 0 eV": 1.73, "−0.3 to 0 eV": 1.21, "0 to 0.3 eV": 0.67, "0 to 1.5 eV": 0.52}, "shares_at_the_fermi_level_percent": {"Pd 4d": 80, "Ni 3d": 11, "the rest": 10}, "states_at_the_fermi_level_per_eV_per_atom_of_its_element": {"Ni 3d": 0.41, "Pd 4d": 0.78}}, "structure": {"cell": {"a": 2.738, "c": 32.962}, "sites": [["Ni", "3a", 0, 0, 0], ["Pd", "6c", 0, 0, 0.2015], ["Pd", "6c", 0, 0, 0.395]], "relaxed_in": "r²SCAN", "starting_structure": "a calculated one from the Alexandria database"}, "ground_state": {"method": "r²SCAN", "program": "our DFT code", "energy_above_hull_meV_per_atom": 7, "magnetic_order": "ferromagnetic", "kind_of_order_is_decided_in_this_method": false}, "notes_on_the_results": {"notes": ["Within 1.5 eV of the Fermi level the density of states, per eV and atom and averaged over about 0.1 eV, is highest (2.14) at −1.30 eV. Within 1.5 eV of the Fermi level it is lowest (0.26) at the upper end of that range.", "The remaining notes are on the crystal's structure and ground state.", "Another structure of this formula, one from Alexandria in space group I4/mmm, lies 5 meV per atom below the crystal.", "The magnetic order is undecided, since the lowest states are too close to rank with confidence."]}, "run_times": {"this_property": ["Our DFT code, r²SCAN single point with density of states (5 atoms, 15×15×15 k-mesh, 28×28×28 k-mesh for the density of states, spin-polarised): 87 s on 16 vCPUs (AMD EPYC)."]}}